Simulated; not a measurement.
{"material": "amorphous In₇₅Sn₂₅ oxide", "family": "amorphous oxide semiconductors", "design": {"base": "In", "second": "Sn", "second_percent": 25, "third": null, "third_percent": 0, "fourth": null, "fourth_percent": 0}, "nominal_atomic_percent": {"In": 28.57, "O": 61.9, "Sn": 9.52}, "method": "One cell of this glass, which learned potentials quenched from the melt and DFT then relaxed. One cell's values scatter about the glass's. Springs kept the hot anions from pairing. So fast a quench leaves more disorder than a real glass has, and the composition may really crystallise or unmix. VASP then calculated the cells in r²SCAN+rVV10 at one k-point, without spin. A cell counts as relaxed if no force is over 0.15 eV/Å. A learned potential proposes how the ions follow a strain or a field, and directions in which it slides are pinned. That can leave one cell's modulus a fifth too high. The moduli are Voigt's averages, an upper bound. Neighbours are counted within 1.32 times the cation's usual distance to its three nearest anions, and their means are over the cations. The mean bond length averages each kind of bond's median. The formation energy is from the elements' crystals and molecules, whose runs had their own cutoff and k-meshes, with no correction. The electrons' responses are plain r²SCAN's. ε∞ is from our DFT code, by perturbation theory on a 3×3×3 mesh, with the cells as VASP had relaxed them. The ions' part of κ is VASP's, with Born charges from a finite field at one k-point. The spectrum is VASP's, of independent electrons on a 3×3×3 mesh, with the empty bands raised by HSE06's shift. Tauc's line is fitted where α is 30,000 to 200,000 per cm, and no gap is given where it ends well below the cells' lowest transitions. The index is at 633 nm, from our DFT code's ε∞, with that spectrum's dispersion.", "check_against_measurements": {"summary": "Against measurements on dense films and bulk glasses of oxides and oxynitrides, this method's mean error, and its root-mean-square error in a change, were: density 1% low and 5% (45 cases); Young's modulus 18% low and 21% (29 cases); index 1% high and 3% (34 cases); dielectric constant κ 3% low and 37% (76 cases); Tauc gap 13% low and 23% (31 cases, and 1 with no value). Over amorphous materials of all sorts, they were 1% high and 2% for 50 bond lengths, and 1% high and 13% for 53 coordination numbers. No formation energy or thermal conductivity was compared. Those cases had ε∞ from VASP's finite field at one k-point, so the index and κ with our DFT code's ε∞ haven't been compared with measurements.", "properties": {"density": {"bar": "met", "least_change_taken_as_resolved": "12%"}, "Young's modulus": {"bar": "missed, with an error in a change of 21% (23% among films), against a bar of 11% and 64% for predicting no change", "least_change_taken_as_resolved": "26%"}, "refractive index": {"bar": "missed, with an error in a change of 4.1% among films, against a bar of 3.5% and 19% for predicting no change", "least_change_taken_as_resolved": "7%"}, "dielectric constant κ": {"bar": "missed, with an error in a change of 37% (45% among films), against a bar of 15% and 90% for predicting no change", "least_change_taken_as_resolved": "57%"}, "mean bond length": {"bar": "missed, with an error in a change of 2.7% among films, against a bar of 2% and 22% for predicting no change", "least_change_taken_as_resolved": "4%"}, "mean coordination number": {"bar": "missed, with an error in a change of 13% (15% among films), against a bar of 10% and 69% for predicting no change", "least_change_taken_as_resolved": "17%"}}}, "atoms_in_the_cell": {"In": 28, "O": 60, "Sn": 9}, "density_g_per_cm3": 6.939, "youngs_modulus_gpa": 111.837, "mean_coordination": 5.811, "mean_bond_length_angstrom": 2.14, "formation_energy_ev_per_atom": -1.784, "static_dielectric_constant": 16.722, "refractive_index": 2.205, "bulk_modulus_gpa": 104.568, "shear_modulus_gpa": 42.306, "electronic_dielectric_constant": 4.543, "hse06_gap_between_levels_at_gamma_ev": 2.064, "failures": [], "structure_from_the_learned_potential": {"cubic_cell_side_angstrom": 10.812, "positions_angstrom": {"In": [[8.695, 7.84, 9.987], [4.693, 8.952, 10.383], [10.745, 7.33, 1.844], [4.064, 10.359, 7.355], [8.006, 8.307, 4.729], [5.862, 0.088, 4.329], [0.127, 3.607, 3.749], [1.518, 1.533, 8.38], [10.699, 10.411, 4.178], [3.031, 6.047, 10.692], [6.166, 2.72, 6.938], [3.827, 7.861, 4.926], [4.986, 2.857, 2.162], [6.174, 5.13, 9.939], [2.005, 2.923, 0.476], [6.964, 10.55, 8.174], [10.13, 1.411, 0.905], [5.994, 7.57, 2.128], [1.901, 7.652, 8.014], [7.846, 4.944, 2.201], [9.23, 2.122, 6.589], [7.389, 10.385, 1.328], [2.544, 5.52, 3.043], [10.111, 9.753, 7.21], [0.582, 4.751, 7.943], [7.572, 2.279, 10.119], [9.698, 4.659, 10.494], [5.396, 7.239, 7.608]], "O": [[5.9, 10.407, 6.283], [3.233, 10.559, 9.53], [4.255, 1.457, 3.696], [5.499, 9.107, 8.521], [0.484, 3.619, 9.771], [10.395, 8.629, 0.217], [4.552, 6.433, 3.467], [1.525, 6.123, 1.264], [7.028, 4.682, 6.251], [3.427, 4.3, 1.358], [7.363, 6.556, 3.531], [7.113, 8.454, 0.48], [1.099, 6.329, 6.634], [6.25, 5.671, 1.095], [1.582, 9.737, 1.675], [0.65, 9.049, 5.747], [6.684, 1.271, 2.592], [4.326, 3.023, 5.975], [5.695, 2.88, 0.072], [6.135, 4.007, 3.452], [0.9, 0.873, 10.433], [4.03, 9.77, 4.202], [9.161, 6.999, 6.009], [10.154, 1.831, 4.711], [8.661, 3.203, 0.892], [3.537, 8.341, 6.949], [9.731, 4.126, 6.838], [1.721, 0.669, 3.813], [0.836, 9.328, 8.551], [0.485, 2.853, 1.818], [9.311, 0.423, 2.608], [3.544, 1.361, 1.188], [6.1, 7.52, 5.604], [5.259, 4.116, 8.352], [2.552, 8.051, 10.08], [8.576, 0.548, 10.689], [9.904, 6.174, 8.863], [5.194, 1.219, 8.214], [2.058, 7.316, 4.043], [8.915, 10.11, 5.449], [7.741, 1.727, 8.059], [9.159, 6.193, 0.941], [2.54, 0.734, 6.64], [5.931, 0.065, 10.579], [3.016, 2.636, 9.46], [7.38, 1.813, 5.374], [10.052, 8.335, 3.538], [4.779, 6.728, 9.766], [7.987, 4.228, 9.239], [7.211, 6.67, 8.563], [10.529, 0.964, 7.611], [2.181, 3.679, 4.146], [6.881, 9.352, 3.208], [8.529, 9.242, 8.429], [2.492, 5.54, 8.694], [1.829, 3.304, 7.007], [4.421, 9.021, 1.603], [4.316, 5.808, 6.235], [0.138, 5.694, 3.598], [8.866, 3.798, 3.566]], "Sn": [[0.241, 7.176, 5.023], [1.312, 9.654, 10.49], [3.156, 10.564, 2.566], [8.468, 5.606, 7.393], [3.552, 4.305, 7.385], [4.463, 1.356, 10.094], [5.955, 5.559, 4.764], [8.307, 1.92, 3.618], [2.807, 1.971, 5.065]]}}, "structure_relaxed_by_dft": {"cubic_cell_side_angstrom": 10.786, "positions_angstrom": {"In": [[8.663, 7.809, 9.975], [4.702, 8.937, 10.368], [10.713, 7.318, 1.847], [4.064, 10.316, 7.326], [7.974, 8.3, 4.732], [5.852, 0.11, 4.324], [0.122, 3.61, 3.756], [1.536, 1.49, 8.361], [10.662, 10.387, 4.159], [3.028, 6.035, 10.67], [6.166, 2.72, 6.918], [3.8, 7.843, 4.919], [4.972, 2.861, 2.149], [6.167, 5.108, 9.926], [1.997, 2.917, 0.467], [6.969, 10.512, 8.124], [10.11, 1.406, 0.909], [5.971, 7.562, 2.136], [1.89, 7.619, 8.004], [7.825, 4.945, 2.2], [9.216, 2.094, 6.565], [7.377, 10.364, 1.329], [2.533, 5.506, 3.022], [10.091, 9.711, 7.193], [0.581, 4.72, 7.911], [7.554, 2.262, 10.095], [9.686, 4.648, 10.478], [5.381, 7.212, 7.605]], "O": [[5.902, 10.34, 6.259], [3.213, 10.554, 9.484], [4.244, 1.461, 3.681], [5.498, 9.083, 8.506], [0.482, 3.591, 9.746], [10.361, 8.615, 0.221], [4.533, 6.423, 3.453], [1.496, 6.094, 1.24], [7.023, 4.667, 6.232], [3.42, 4.299, 1.346], [7.344, 6.545, 3.533], [7.071, 8.439, 0.477], [1.103, 6.301, 6.602], [6.224, 5.665, 1.101], [1.562, 9.715, 1.691], [0.662, 9.03, 5.728], [6.658, 1.288, 2.557], [4.324, 3.009, 5.958], [5.682, 2.894, 0.066], [6.117, 3.992, 3.454], [0.903, 0.867, 10.416], [4.018, 9.75, 4.204], [9.143, 6.992, 6.005], [10.129, 1.825, 4.689], [8.638, 3.194, 0.908], [3.524, 8.302, 6.943], [9.71, 4.104, 6.798], [1.709, 0.675, 3.811], [0.834, 9.296, 8.535], [0.49, 2.848, 1.828], [9.27, 0.415, 2.597], [3.524, 1.366, 1.173], [6.088, 7.493, 5.606], [5.256, 4.104, 8.336], [2.56, 8.041, 10.075], [8.568, 0.536, 10.653], [9.906, 6.155, 8.84], [5.196, 1.213, 8.181], [2.041, 7.306, 4.009], [8.884, 10.103, 5.455], [7.739, 1.715, 8.033], [9.122, 6.193, 0.929], [2.552, 0.723, 6.615], [5.917, 0.081, 10.569], [3.015, 2.65, 9.411], [7.337, 1.788, 5.34], [10.0, 8.327, 3.534], [4.773, 6.709, 9.745], [7.982, 4.204, 9.213], [7.202, 6.646, 8.554], [10.519, 0.947, 7.591], [2.181, 3.685, 4.135], [6.857, 9.339, 3.205], [8.517, 9.202, 8.416], [2.482, 5.518, 8.676], [1.82, 3.275, 6.965], [4.402, 9.029, 1.611], [4.293, 5.778, 6.214], [0.116, 5.69, 3.58], [8.838, 3.811, 3.573]], "Sn": [[0.236, 7.162, 5.007], [1.305, 9.629, 10.473], [3.143, 10.551, 2.568], [8.458, 5.591, 7.373], [3.544, 4.273, 7.377], [4.454, 1.365, 10.055], [5.933, 5.543, 4.757], [8.276, 1.935, 3.594], [2.795, 1.976, 5.053]]}}, "run_times": ["r²SCAN response to a field in our DFT code, 4 runs (97 to 100 atoms): 30 to 36 s each on one H100."]}